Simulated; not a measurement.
{"reaction": "Co(CO)2(NO)(NMe3) → Co(CO)2(NO) + NMe3", "what": "Loss of NMe3 from dicarbonyl(nitrosyl)(trimethylamine)cobalt as a neutral molecule, in the gas", "ligands": {"CO": "carbonyl", "NO": "nitrosyl", "NMe3": "trimethylamine"}, "about": "Each species is calculated as one uncharged molecule in vacuum, in its lowest form found, whatever its form in a real solid, liquid or vapour. Molecules are chosen to fill series, and some have never been made.", "series": ["Loss of L from Co(CO)2(NO)L as a neutral molecule, in the gas"], "method": {"program": "The DFT code, in Gaussian basis sets, with all electrons and scalar relativity (X2C).", "structures": "Shapes, conformers and spins were searched with the learned potential OrbMol-v2. The lowest few of each spin were then relaxed in PBE0-D3(BJ), which also gave the harmonic vibrations. That used x2c-TZVPPall on C and H, and the energies' basis on other atoms.", "energies": "Single points on those structures, each with a search for lower electronic states, in x2c-TZVPPall (quadruple zeta from K on) with added diffuse functions, and with no counterpoise correction. Open shells are unrestricted, and so is a singlet where that lowers it. Each species has the spin that is lowest in ωB97M-V, which is the main method. ωB97M(2) is a double hybrid. Its second-order term can fail badly for a partly filled d shell, above all in the first row.", "thermal_terms": "An ideal gas at 1 bar, of rigid rotors with PBE0-D3(BJ)'s unscaled harmonic vibrations. The entropy of modes under about 100 cm⁻¹ is damped by Grimme's formula. Only one conformer counts, so entropies and free energies of floppy molecules are rough. All the methods share these terms, and the spin–orbit shift.", "charges_and_bond_orders": "Intrinsic charges and spin populations come from the DFT code's own form of intrinsic atomic orbitals, and bond orders are Wiberg–Mayer indices in similar orbitals.", "spin_orbit_coupling": "Only degenerate radicals' first-order lowering is counted, from their PBE0 orbitals, or for a free atom from the DFT code's built-in PBE atom."}, "check_against_measurements": "On 25 measured binding enthalpies of neutral ligands (mostly CO on transition metals, and amines and ethers on group 13), ωB97M-V is off by a mean of 13 kJ/mol (12%), and misses the marks that were set beforehand. Its changes between like molecules are 52% off, and 23 of the 27 clear ones have the right sign. The other methods' mean errors are PBE0-D3(BJ) 14% (a miss), r²SCAN-D4 17% (a miss), ωB97M(2) 27% (a miss), CCSD(T) 9.9% on 18. CCSD(T)'s leaves out 2 cases with a free Cu atom or opposed spins, withheld by a rule made after this check showed that such values can be far off.", "check_of_the_search": "Of 139 random reactions that were searched again, with 2.5 times the effort and other random starts, 0 of 263 species and 2 of 32 saddles came out over 4 kJ/mol lower. The largest fall in a barrier was 41 kJ/mol (13%). The reaction enthalpies moved by a mean of 0.1 kJ/mol (0.04%). That leaves out 1 whose repeat hadn't ended.", "doubts": ["Some of these results are doubtful; see the notes after them."], "products_less_reactants": {"enthalpy_at_298_K_kJ_per_mol": {"ωB97M-V": 105.3, "PBE0-D3(BJ)": 105.8, "r²SCAN-D4": 125.5, "ωB97M(2)": 145.3}, "agreement": "The 4 values agree on its sign. They span 40 kJ/mol, or 38% of ωB97M-V's.", "no_value": {"CCSD(T)": "A species has opposed spins, which this run wasn't set up to hold."}, "its_parts_kJ_per_mol": {"ωB97M-V electronic energy": 114.1, "spin–orbit shift": 0.0, "PBE0-D3(BJ) zero-point energy": -9.1, "heating to 298 K": 0.3}, "PBE0-D3(BJ)_entropy_at_298_K_J_per_mol_K": 175, "ωB97M-V_Gibbs_energy_at_1_bar_kJ_per_mol": {"298 K": 53, "500 K": 15, "700 K": -22}, "D3(BJ)_dispersion's_part_of_PBE0's_value_kJ_per_mol": 21.2}, "the_broken_bond_in_PBE0-D3(BJ)": {"ligand": "NMe3", "distances_Å": {"Co–N": 2.117}, "bond_order": 0.19, "relaxed_force_constant_N_per_m": 96, "ligand's_intrinsic_charge_e": 0.13, "ligand's_Bader_charge_e": 0.12, "electronic_energy_to_part_the_unrelaxed_fragments_kJ_per_mol": 125, "their_relaxation_afterwards_kJ_per_mol": {"the rest": -6, "the ligand": -3}}, "ceilings_on_the_rate": {"method": "A rough ceiling, as no path was searched: the equilibrium constant, times the rate at which the two products would rejoin if every collision of hard spheres 5 Å across did so, and at most kT/h. A barrier to rejoining, a change of spin or the need to line up makes the real rate lower, perhaps by powers of ten. It's the forward rate alone, in the high-pressure limit, so a small molecule at a reactor's pressure can be far slower, and a surface far faster. The rates aren't checked against measurements, and an error of 10 kJ/mol changes one 8-fold at 300 °C. The methods share their entropies, whose error can be tenfold too, and isn't in the spread.", "200 °C": {"log10_of_the_rate_per_s": {"ωB97M-V": 7.5, "PBE0-D3(BJ)": 7.5, "r²SCAN-D4": 5.3, "ωB97M(2)": 3.1}, "spread_across_methods_in_powers_of_ten": 4.4, "in_ωB97M-V": {"set_by": "the products' parting", "ΔH_kJ_per_mol": 103, "log10_of_the_prefactor_of_exp(−ΔH/RT)_per_s": 18.9}}, "300 °C": {"log10_of_the_rate_per_s": {"ωB97M-V": 9.6, "PBE0-D3(BJ)": 9.5, "r²SCAN-D4": 7.7, "ωB97M(2)": 5.9}, "spread_across_methods_in_powers_of_ten": 3.6, "in_ωB97M-V": {"set_by": "the products' parting", "ΔH_kJ_per_mol": 102, "log10_of_the_prefactor_of_exp(−ΔH/RT)_per_s": 18.8}}, "400 °C": {"log10_of_the_rate_per_s": {"ωB97M-V": 11.0, "PBE0-D3(BJ)": 10.9, "r²SCAN-D4": 9.4, "ωB97M(2)": 7.9}, "spread_across_methods_in_powers_of_ten": 3.1, "in_ωB97M-V": {"set_by": "the products' parting", "ΔH_kJ_per_mol": 100, "log10_of_the_prefactor_of_exp(−ΔH/RT)_per_s": 18.7}}}, "species": [{"species": "Co(CO)2(NO)(NMe3)", "name": "dicarbonyl(nitrosyl)(trimethylamine)cobalt", "formula": "C5H9CoN2O3", "spin": "singlet", "⟨S²⟩_in_ωB97M-V": 0.992, "starts_relaxed": {"by the learned potential": 24, "by DFT, until clearly higher": 2}, "in_PBE0-D3(BJ)": {"bonds_to_the_centre": [{"ligand": "CO", "count": 2, "distances_Å": {"Co–C": 1.794}, "bond_order": 0.77, "relaxed_force_constant_N_per_m": 240, "ligand's_intrinsic_charge_e": -0.23}, {"ligand": "NO", "count": 1, "distances_Å": {"Co–N": 1.686}, "bond_order": 0.91, "relaxed_force_constant_N_per_m": 291, "ligand's_intrinsic_charge_e": -0.42}, {"ligand": "NMe3", "count": 1, "distances_Å": {"Co–N": 2.117}, "bond_order": 0.19, "relaxed_force_constant_N_per_m": 96, "ligand's_intrinsic_charge_e": 0.13}], "angles_degrees": {"C–Co–C": [102], "C–Co–N": [102, 119], "N–Co–N": [110]}, "centre's_charge_e": {"intrinsic": 0.74, "Bader": 0.79}, "centre's_intrinsic_spin_population": 1.3, "dipole_moment_D": 4.97, "highest_filled_level_eV": -5.85, "orbital_gap_eV": 4.46, "zero_point_energy_kJ_per_mol": 386.2, "entropy_at_298_K_J_per_mol_K": 482, "strongest_harmonic_infrared_bands_[cm⁻¹,km/mol]": [[1503, 78], [1846, 976], [2079, 1122], [2133, 561], [3008, 184]], "atoms_Å": "Co 0.000 0.000 0.000; C -1.742 0.355 -0.236; O -2.830 0.637 -0.431; C 0.490 1.288 1.148; O 0.801 2.154 1.822; N 0.967 -0.318 -1.344; O 1.629 -0.496 -2.291; C 1.294 -2.025 1.674; N -0.073 -1.698 1.261; C -0.622 -2.819 0.495; C -0.895 -1.480 2.451; H 1.307 -2.933 2.291; H 1.710 -1.199 2.250; H 1.914 -2.182 0.793; H -1.641 -2.588 0.188; H -0.630 -3.736 1.098; H -0.019 -2.981 -0.397; H -0.913 -2.379 3.082; H -1.914 -1.238 2.154; H -0.494 -0.650 3.029"}}, {"species": "Co(CO)2(NO)", "name": "dicarbonyl(nitrosyl)cobalt", "formula": "C2CoNO3", "spin": "singlet", "⟨S²⟩_in_ωB97M-V": 1.048, "starts_relaxed": {"by the learned potential": 16, "by DFT, until clearly higher": 6}, "in_PBE0-D3(BJ)": {"bonds_to_the_centre": [{"ligand": "CO", "count": 2, "distances_Å": {"Co–C": 1.808}, "bond_order": 0.74, "relaxed_force_constant_N_per_m": 226, "ligand's_intrinsic_charge_e": -0.16}, {"ligand": "NO", "count": 1, "distances_Å": {"Co–N": 1.682}, "bond_order": 0.94, "relaxed_force_constant_N_per_m": 304, "ligand's_intrinsic_charge_e": -0.35}], "angles_degrees": {"C–Co–C": [108], "C–Co–N": [121]}, "centre's_charge_e": {"intrinsic": 0.67, "Bader": 0.75}, "centre's_intrinsic_spin_population": 1.34, "dipole_moment_D": 1.57, "highest_filled_level_eV": -6.55, "orbital_gap_eV": 3.68, "zero_point_energy_kJ_per_mol": 61.1, "entropy_at_298_K_J_per_mol_K": 370, "strongest_harmonic_infrared_bands_[cm⁻¹,km/mol]": [[396, 42], [469, 74], [1877, 1024], [2114, 1407], [2177, 461]], "atoms_Å": "Co 0.000 0.000 0.000; C -0.309 1.130 -1.377; O -0.464 1.918 -2.178; C 1.664 -0.680 -0.195; O 2.744 -1.023 -0.256; N -0.623 0.320 1.529; O -0.992 0.613 2.592"}}, {"species": "NMe3", "name": "trimethylamine", "formula": "C3H9N", "smiles": "CN(C)C", "spin": "singlet"}], "notes_on_the_results": {"doubts": ["In ωB97M-V, Co(CO)2(NO)(NMe3) is a mixture of spins (⟨S²⟩ is 0.99, against 0.00 for a pure singlet), and its energy isn't corrected for that.", "The DFT code warned of Co(CO)2(NO)(NMe3) in r²SCAN-D4 (changed spin), so that method's value is less sure.", "In ωB97M-V, Co(CO)2(NO) is a mixture of spins (⟨S²⟩ is 1.05, against 0.00 for a pure singlet), and its energy isn't corrected for that.", "The DFT code warned of Co(CO)2(NO) in r²SCAN-D4 (changed spin), so that method's value is less sure."]}, "run_times": ["search over shapes, conformers and spins, with the learned potential OrbMol-v2, 3 runs (7 to 20 atoms): 18 to 141 s each on 4 vCPUs (AMD EPYC).", "PBE0-D3(BJ) relaxations and vibrations, in the DFT code (20 atoms): 2,121 s on 8 vCPUs (Intel Xeon).", "single points in four functionals, with PBE0's charges and bond orders, in the DFT code (20 atoms): 795 s on 8 vCPUs (AMD EPYC).", "PBE0-D3(BJ) relaxations and vibrations, in the DFT code, 2 runs (7 to 13 atoms): 19 to 2,019 s each on 4 vCPUs (AMD EPYC).", "single points in four functionals, with PBE0's charges and bond orders, in the DFT code, 2 runs (7 to 13 atoms): 40 to 264 s each on 4 vCPUs (AMD EPYC).", "CCSD(T) in a triple-zeta basis, and MP2 in a quadruple-zeta one, in the DFT code, 2 runs (20 atoms): 82 to 92 s each on one H100.", "CCSD(T) in a triple-zeta basis, and MP2 in a quadruple-zeta one, in the DFT code, 3 runs (7 to 13 atoms): 22 to 324 s each on 8 vCPUs (AMD EPYC).", "PBE0-D3(BJ) single points of the two unrelaxed fragments, in the DFT code (7 atoms): 50 s on 8 vCPUs (AMD EPYC)."]}